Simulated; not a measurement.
{"formula": "MgAu6Zn6", "space_group": "P6/mmm", "property": "plasma frequency and Fermi velocity", "method": {"name": "r²SCAN", "program": "The DFT code and BoltzTraP2 26.3.1", "known_error": "In our tests on 28 metals, its plasma frequencies missed the measured ones by 13% in the median and were mostly too high, most of all in the magnets Fe and FeSn, at 1.7 and 2.6 times the measured."}, "notes": ["BoltzTraP2 interpolated the bands from 520 irreducible k-points. The sums over the Fermi surface are at 300 K, without spin–orbit coupling. The plasma frequency is Drude's, unscreened. All electrons are taken to have one mean free path λ, which isn't calculated. Correlations that make electrons heavier are left out."], "structure": {"cell": {"a": 5.242, "c": 8.875}, "sites": [["Mg", "1a", 0, 0, 0], ["Au", "2c", "1/3", "2/3", 0], ["Au", "2d", "1/3", "2/3", 0.5], ["Au", "2e", 0, 0, 0.3328], ["Zn", "6i", 0.5, 0, 0.2485]], "relaxed_in": "r²SCAN", "starting_structure": "a calculated one from the Alexandria database"}, "values": {"plasma_frequency_eV": 6.03, "rms_fermi_velocity_1e5_m_per_s": 9.17, "resistivity_times_mean_free_path_1e-16_ohm_m2": 13.5, "lowest_plasma_frequency_eV": 5.72, "highest_plasma_frequency_eV": 6.62, "resistivity_times_mean_free_path_along_best_axis_1e-16_ohm_m2": 12.5, "resistivity_times_mean_free_path_along_worst_axis_1e-16_ohm_m2": 14.0}, "ground_state": {"method": "r²SCAN", "program": "dft", "energy_above_hull_meV_per_atom": 27, "magnetic_order": "none"}, "notes_on_the_results": {"notes": ["The plasma frequency is 5.72 eV in the ab plane and 6.62 along c, with a root mean square of 6.03. On their own k-mesh, these sums have 0.27 states per eV and atom at the Fermi level.", "The resistivity times λ is 14.0 × 10⁻¹⁶ Ω m² in the ab plane and 12.5 along c, with a harmonic mean of 13.5."]}, "run_times": {"this_property": ["r²SCAN single point with band energies (13 atoms, 320 k-points, bands at 48 k-points): 39 s on 4 vCPUs (Intel Xeon).", "r²SCAN single point with band energies, 6 runs (13 atoms, 320 k-points): from 12 s (bands at 105 k-points) to 34 s (bands at 320 k-points) on 16 vCPUs, summing to 2.2 min.", "BoltzTraP2, band interpolation and Boltzmann transport, 4 runs (13 atoms, 6 bands): from 12 s (105 irreducible k-points) to 14 s (216 irreducible k-points) on 4 vCPUs (AMD EPYC), summing to 52 s.", "Together these used 42 vCPU-minutes."]}}